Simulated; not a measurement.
{"formula": "Sr3Sc2Bi4", "space_group": "C2/m", "property": "plasma frequency and Fermi velocity", "method": {"name": "r²SCAN+rVV10", "program": "The DFT code and BoltzTraP2 26.3.1", "known_error": "In our tests on 28 metals, its plasma frequencies missed the measured ones by 13% in the median and were mostly too high, most of all in the magnets Fe and FeSn, at 1.7 and 2.6 times the measured."}, "notes": ["BoltzTraP2 interpolated the bands from 520 irreducible k-points. The sums over the Fermi surface are at 300 K, without spin–orbit coupling. The plasma frequency is Drude's, unscreened. All electrons are taken to have one mean free path λ, which isn't calculated. Correlations that make electrons heavier are left out."], "structure": {"cell": {"a": 17.237, "b": 4.727, "c": 8.183, "beta": 110.68}, "sites": [["Sr", "2a", 0, 0, 0], ["Sr", "4i", 0.1258, 0, 0.5505], ["Sc", "4i", 0.3286, 0, 0.01], ["Bi", "4i", 0.2191, 0, 0.222], ["Bi", "4i", 0.4893, 0, 0.277]], "relaxed_in": "r²SCAN+rVV10", "starting_structure": "a calculated one from the Alexandria database"}, "values": {"plasma_frequency_eV": 1.38, "rms_fermi_velocity_1e5_m_per_s": 2.32, "resistivity_times_mean_free_path_1e-16_ohm_m2": 73.1, "lowest_plasma_frequency_eV": 0.57, "highest_plasma_frequency_eV": 2.1, "resistivity_times_mean_free_path_along_best_axis_1e-16_ohm_m2": 38.6, "resistivity_times_mean_free_path_along_worst_axis_1e-16_ohm_m2": 273}, "ground_state": {"method": "r²SCAN+rVV10", "program": "dft", "energy_above_hull_meV_per_atom": 83, "magnetic_order": "none"}, "notes_on_the_results": {"notes": ["The plasma frequency is 2.10 eV along c, 0.99 along b and 0.57 normal to the bc plane, with a root mean square of 1.38. On their own k-mesh, these sums have 0.47 states per eV and atom at the Fermi level.", "The resistivity times λ is 38.6 × 10⁻¹⁶ Ω m² along c, 87.2 along b and 273 normal to the bc plane, with a harmonic mean of 73.1."]}, "run_times": {"this_property": ["r²SCAN+rVV10 single point with band energies, 5 runs (9 atoms, 160 k-points): from 13 s (bands at 80 k-points) to 39 s (bands at 520 k-points) on 16 vCPUs, summing to 2.1 min.", "BoltzTraP2, band interpolation and Boltzmann transport, 3 runs (9 atoms, 4 bands): from 2 s (80 irreducible k-points) to 3 s (520 irreducible k-points) on 4 vCPUs (AMD EPYC), summing to 7 s.", "Together these used 34 vCPU-minutes."]}}